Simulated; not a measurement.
{"formula": "C10H10Cl2N2OS", "space_group": "P-1", "property": "orbital make-up of the electronic states", "method": {"name": "r²SCAN+rVV10, with Löwdin's projections of the states", "program": "our DFT code", "known_error": "In our tests on 61 crystals, our DFT code and VASP agreed within 0.05 eV on a centre and 1 point on a share nine times in ten, but another choice of orbitals often changes a share by 10 to 60% of itself, and typically moves a centre by 0.1 eV, or by 0.3 for an early metal's d and 0.7 for a metal's p."}, "notes": ["Our DFT code projects the states on free atoms' orbitals, made orthogonal by Löwdin's method, and our own script averages over energy, so counts and shares are approximate.", "A shell's centre is the mean energy of the middle 80% of its filled states, over all its element's atoms, and its marks are the means around their 10% and 90% points. Its count includes its share of the bonds, so a formally empty shell has one too.", "Energies are from the valence-band top, and states are counted down to −12 eV. A shell may have gaps between its marks, so its centre is a mean and needn't be a level. Weight in a distant band can pull a mark far out, and the centre too.", "The shares of the highest filled and the lowest empty state are means over any states that are degenerate with them. Those within 0.3 eV can differ, since a flatter band nearby can outweigh that state.", "The rest of the states lies in shells that aren't named, such as most elements' outer s, or in no orbital, as between the atoms.", "The remaining notes are on the crystal's structure and ground state.", "In a crystal of molecules, the gap in r²SCAN+rVV10 was typically 35 to 45% narrower than by G₀W₀ in our tests."], "caution": "Some of these results are doubtful; see the notes after them.", "structure": {"cell": {"a": 5.335, "b": 8.783, "c": 12.311, "alpha": 100.58, "beta": 94.16, "gamma": 92.9}, "sites": [["C", "2i", 0.0421, 0.3306, 0.2488], ["C", "2i", 0.0284, 0.766, 0.8526], ["C", "2i", 0.1073, 0.6733, 0.6644], ["C", "2i", 0.2363, 0.3143, 0.7346], ["C", "2i", 0.2441, 0.8646, 0.8673], ["C", "2i", 0.3248, 0.7733, 0.6771], ["C", "2i", 0.351, 0.1435, 0.4406], ["C", "2i", 0.3642, 0.308, 0.6287], ["C", "2i", 0.3697, 0.4254, 0.832], ["C", "2i", 0.3927, 0.8692, 0.7798], ["H", "2i", 0.054, 0.5983, 0.5847], ["H", "2i", 0.0443, 0.35, 0.7201], ["H", "2i", 0.1184, 0.1217, 0.5617], ["H", "2i", 0.2098, 0.4084, 0.2605], ["H", "2i", 0.2143, 0.1973, 0.753], ["H", "2i", 0.2513, 0.4473, 0.9007], ["H", "2i", 0.2973, 0.9374, 0.9473], ["H", "2i", 0.4312, 0.5352, 0.8105], ["H", "2i", 0.4068, 0.6738, 0.5195], ["H", "2i", 0.4388, 0.0543, 0.2081], ["O", "2i", 0.4612, 0.5999, 0.3814], ["N", "2i", 0.2629, 0.1926, 0.5439], ["N", "2i", 0.4627, 0.7637, 0.5839], ["S", "2i", 0.2202, 0.9791, 0.362], ["Cl", "2i", 0.1559, 0.2374, 0.0374], ["Cl", "2i", 0.3513, 0.6552, 0.1162]], "relaxed_in": "r²SCAN+rVV10", "starting_structure": "a measured one from the Crystallography Open Database"}, "values": {"filled_shells": {"C 2p": {"electrons_per_atom": 2.7, "centre_eV": -5.39, "lower_mark_eV": -9.8, "upper_mark_eV": -1.4}, "H 1s": {"electrons_per_atom": 0.6, "centre_eV": -6.32, "lower_mark_eV": -10.3, "upper_mark_eV": -3.3}, "O 2p": {"electrons_per_atom": 4.6, "centre_eV": -4.07, "lower_mark_eV": -7.8, "upper_mark_eV": -1.5}, "N 2p": {"electrons_per_atom": 3.6, "centre_eV": -6.4, "lower_mark_eV": -10.8, "upper_mark_eV": -1.3}, "S 3p": {"electrons_per_atom": 4.4, "centre_eV": -1.37, "lower_mark_eV": -5.0, "upper_mark_eV": -0.1}, "Cl 3p": {"electrons_per_atom": 5.1, "centre_eV": -2.89, "lower_mark_eV": -6.2, "upper_mark_eV": -1.5}}, "shares_within_0.3_eV_of_the_valence_band_top_percent": {"S 3p": 46, "C 2p": 32, "N 2p": 12, "Cl 3p": 8, "the rest": 2}, "shares_within_0.3_eV_of_the_conduction_band_bottom_percent": {"C 2p": 61, "S 3p": 14, "O 2p": 11, "N 2p": 6, "H 1s": 3, "Cl 3p": 1, "the rest": 5}, "shares_of_the_highest_filled_state_percent": {"S 3p": 52, "C 2p": 29, "N 2p": 9, "Cl 3p": 8, "the rest": 2}, "shares_of_the_lowest_empty_state_percent": {"C 2p": 61, "S 3p": 17, "O 2p": 10, "N 2p": 6, "H 1s": 1, "Cl 3p": 1, "the rest": 5}}, "ground_state": {"method": "r²SCAN+rVV10", "program": "our DFT code", "energy_above_hull_meV_per_atom": 269, "magnetic_order": "none"}, "notes_on_the_results": {"notes": ["What a shell has below the lowest energy that is counted, as in the 2s bands of N, O and F, is left out, so its count can be short. That limit may run through a band here, so the marks and centres of H 1s and N 2p may depend on it.", "The remaining notes are on the crystal's structure and ground state.", "Its volume ends 6% smaller than in the measured structure from which it began. The calculation leaves out thermal and zero-point expansion."]}, "run_times": {"this_property": ["Our DFT code, r²SCAN+rVV10 single point with density of states (52 atoms, 45 k-points, 385-point k-mesh for the density of states): 1.8 min on 16 vCPUs (AMD EPYC)."]}}